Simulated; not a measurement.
{"material": "AlN with Zn on 25% of the cation sites and V on 12.5% of the cation sites, stress-free", "series": ["AlN with 12 X on cation sites and 6 V on cation sites, in a cell of 48 formula units, stress-free: the element X changes", "AlN with 12 Zn on cation sites and 6 X on cation sites, in a cell of 48 formula units, stress-free: the element X changes", "AlN with 2n Zn on cation sites and n V on cation sites, in a cell of 48 formula units, stress-free: the number n changes"], "method": "Plane-wave PAW DFT in our DFT code, with static nuclei, in a neutral periodic cell of 48 formula units, Al30Zn12V6N48. Structures were searched with the learned potential PET-MAD, which also proposed the steps, and relaxed on r²SCAN+rVV10's forces at the k-point (¼, ¼, ¼). Values in r²SCAN, PBEsol and LDA are each relaxed again in that functional, on its own lattice, and HSE06's are single points on the r²SCAN+rVV10 structures. Energies, gaps and charges are taken on four k-points that include Γ, after a search for lower electronic states, which also tries spin in the main method, and in the others if the gap is narrow. A gap is between the last filled and the first empty level there, a defect's included. The smooth cutoff is centred at 570 eV, or 510 eV in HSE06. The cell's size and c/a are free, and it keeps its hexagonal or cubic shape. The cations are in one fixed quasi-random arrangement. Coordinations are Hoppe's effective ones, with their weighted bond lengths. The layered structure is the wurtzite's own cell, relaxed with each column's mean buckling held at zero, so it needn't be a minimum. Rock salt and zinc blende have a quasi-random arrangement of their own. Two cells' levels are lined up by the mean electrostatic potential at their N atoms. There is no vibrational, surface or interface energy.", "known_errors": ["The checks against measurements give mean differences, for r²SCAN+rVV10 unless another method is named. Our marks were set beforehand. A value's is in brackets, and changes between compositions or stresses have to be within 50% of their size, with 80% going the right way.", "The lattice constant a, against AlScN and GaScN films: 0.8% off on 13 values (mark 1%); the changes are 31% off; 9 of 9 go the right way. This met our marks.", "The ratio c/a, against AlScN, AlBN, GaScN and ZnMgO films: 0.9% off on 20 values (mark 1.5%); the changes are 33% off; 12 of 12 go the right way. This met our marks.", "The HSE06 gap, against AlScN, AlBN, AlYN and ZnMgO films: 12% off on 13 values (mark 10%); the changes are 39% off; 7 of 8 go the right way. This missed our marks.", "The dopant's share past which rock salt is lower than wurtzite, against where it first appears in films: 33% off on 4 values (mark 25%). This missed our marks. It's 49% against 35 to 40% in AlScN, 37% against 58% in ZnMgO, and 19% against 30% in AlCrN.", "Other dopants weren't checked, nor the effects of vacancies or strain.", "VASP's r²SCAN+rVV10 differs by 1% on 7 energies (of 339 meV per formula unit on average).", "In undoped crystals, on 33 energies (of 350 meV per formula unit on average), the differences from the RPA are 3% for r²SCAN+rVV10, 5% for r²SCAN, 9% for PBEsol, 6% for LDA and 4% for HSE06.", "A doped cell's stress-free phases are searched twice, the second time harder. So a lower form may remain.", "Another quasi-random arrangement of the dopants changed 36 energies between phases by 5% on average, and 27 meV per formula unit at most."], "energy_over_the_wurtzite_phase_meV_per_formula_unit": {"layered hexagonal (held flat)": {"r²SCAN+rVV10": 182.0, "r²SCAN": 193.0, "PBEsol": 153.0, "LDA": 149.4, "HSE06": 190.5, "methods_agree_on_the_sign": "yes"}, "rock salt": {"r²SCAN+rVV10": 333.3, "r²SCAN": 378.4, "PBEsol": 265.1, "LDA": 254.6, "HSE06": 356.4, "methods_agree_on_the_sign": "yes"}, "zinc blende": {"r²SCAN+rVV10": 35.1, "r²SCAN": 35.4, "PBEsol": 30.9, "LDA": 31.8, "HSE06": 39.1, "methods_agree_on_the_sign": "yes"}}, "lowest_of_these": {"r²SCAN+rVV10": "wurtzite", "r²SCAN": "wurtzite", "PBEsol": "wurtzite", "LDA": "wurtzite", "HSE06": "wurtzite"}, "changes": {"from": "AlN, stress-free", "the layered hexagonal (held flat) phase's energy over the wurtzite phase's, in meV per formula unit": {"r²SCAN+rVV10": -35.4, "r²SCAN": -34.4, "PBEsol": -31.7, "LDA": -31.8, "HSE06": -25.4, "methods_agree_on_the_sign": "yes"}, "the rock salt phase's energy over the wurtzite phase's, in meV per formula unit": {"r²SCAN+rVV10": 32.4, "r²SCAN": 36.2, "PBEsol": 56.4, "LDA": 60.6, "HSE06": 66.0, "methods_agree_on_the_sign": "yes"}, "the zinc blende phase's energy over the wurtzite phase's, in meV per formula unit": {"r²SCAN+rVV10": -12.8, "r²SCAN": -12.9, "PBEsol": -13.6, "LDA": -13.3, "HSE06": -13.2, "methods_agree_on_the_sign": "yes"}, "the wurtzite phase's gap, in eV": {"r²SCAN+rVV10": -4.73, "r²SCAN": -4.72, "PBEsol": -3.99, "LDA": -4.32, "HSE06": -4.7, "methods_agree_on_the_sign": "yes"}, "the wurtzite phase's last filled and first empty levels, in eV": {"HSE06": [2.03, -2.67]}}, "phases": {"wurtzite": {"search": "PET-MAD relaxed 51 starts, of which 51 kept this phase, and r²SCAN+rVV10 refined 2.", "r²SCAN+rVV10": {"a_A": 3.148, "c_A": 5.047, "c_over_a": 1.603, "mean_u": 0.3803, "least_and_most_buckling_of_a_column_A": [0.49, 0.73], "volume_per_cation_site_A3": 21.66, "by_element": {"Al": {"coordination": 3.9, "bond_A": 1.887, "bader_charge_e": 2.5}, "V": {"coordination": 3.9, "bond_A": 1.823, "bader_charge_e": 1.99}, "Zn": {"coordination": 3.8, "bond_A": 2.002, "bader_charge_e": 1.12}, "N": {"coordination": 3.8, "bond_A": 1.898, "bader_charge_e": -2.09}}}, "r²SCAN": {"a_A": 3.154, "c_A": 5.057}, "PBEsol": {"a_A": 3.153, "c_A": 5.049}, "LDA": {"a_A": 3.126, "c_A": 5.004}, "gap_eV": {"r²SCAN+rVV10": 0.16, "r²SCAN": 0.18, "PBEsol": 0.12, "LDA": 0.1, "HSE06": 0.93}}, "layered hexagonal (held flat)": {"r²SCAN+rVV10": {"a_A": 3.311, "c_A": 4.308, "c_over_a": 1.301, "mean_u": 0.5, "least_and_most_buckling_of_a_column_A": [0.0, 0.0], "volume_per_cation_site_A3": 20.45, "by_element": {"Al": {"coordination": 4.4, "bond_A": 1.937, "bader_charge_e": 2.52}, "V": {"coordination": 4.0, "bond_A": 1.87, "bader_charge_e": 2.0}, "Zn": {"coordination": 4.3, "bond_A": 2.042, "bader_charge_e": 1.16}, "N": {"coordination": 4.2, "bond_A": 1.945, "bader_charge_e": -2.11}}}, "r²SCAN": {"a_A": 3.315, "c_A": 4.322}, "PBEsol": {"a_A": 3.316, "c_A": 4.312}, "LDA": {"a_A": 3.29, "c_A": 4.265}, "gap_eV": {"r²SCAN+rVV10": 0.22, "r²SCAN": 0.24, "PBEsol": 0.12, "LDA": 0.08, "HSE06": 1.02}, "last_filled_and_first_empty_levels'_shifts_from_the_wurtzite_phase_eV": {"HSE06": [-0.13, -0.04]}}, "rock salt": {"search": "PET-MAD relaxed 51 starts, of which 51 kept this phase, and r²SCAN+rVV10 refined 2.", "r²SCAN+rVV10": {"a_A": 4.128, "volume_per_cation_site_A3": 17.58, "by_element": {"Al": {"coordination": 5.8, "bond_A": 2.031, "bader_charge_e": 2.53}, "V": {"coordination": 4.4, "bond_A": 1.912, "bader_charge_e": 2.01}, "Zn": {"coordination": 5.8, "bond_A": 2.134, "bader_charge_e": 1.21}, "N": {"coordination": 5.5, "bond_A": 2.036, "bader_charge_e": -2.14}}}, "r²SCAN": {"a_A": 4.135}, "PBEsol": {"a_A": 4.131}, "LDA": {"a_A": 4.094}, "gap_eV": {"r²SCAN+rVV10": 0.59, "r²SCAN": 0.64, "PBEsol": 0.45, "LDA": 0.38, "HSE06": 1.39}, "last_filled_and_first_empty_levels'_shifts_from_the_wurtzite_phase_eV": {"HSE06": [-0.3, 0.16]}}, "zinc blende": {"search": "PET-MAD relaxed 51 starts, of which 51 kept this phase, and r²SCAN+rVV10 refined 2.", "r²SCAN+rVV10": {"a_A": 4.428, "volume_per_cation_site_A3": 21.7, "by_element": {"Al": {"coordination": 3.9, "bond_A": 1.884, "bader_charge_e": 2.49}, "V": {"coordination": 3.8, "bond_A": 1.815, "bader_charge_e": 1.97}, "Zn": {"coordination": 3.8, "bond_A": 2.011, "bader_charge_e": 1.1}, "N": {"coordination": 3.7, "bond_A": 1.894, "bader_charge_e": -2.08}}}, "r²SCAN": {"a_A": 4.435}, "PBEsol": {"a_A": 4.432}, "LDA": {"a_A": 4.393}, "gap_eV": {"r²SCAN+rVV10": 0.5, "r²SCAN": 0.52, "PBEsol": 0.42, "LDA": 0.38, "HSE06": 1.27}, "last_filled_and_first_empty_levels'_shifts_from_the_wurtzite_phase_eV": {"HSE06": [-0.22, 0.12]}}}, "r²SCAN+rVV10_structure_of_the_wurtzite_phase": {"cell_A": [[9.445, 0.0, 0.0], [0.0, 10.906, 0.0], [0.0, 0.0, 10.093]], "fractional_positions": {"Al": "0.9972 0.0022 0.9926; 0.1640 0.2502 0.9924; 0.9943 0.9987 0.5010; 0.1688 0.2519 0.4991; 0.9957 0.1656 0.7515; 0.1612 0.4191 0.7553; 0.9999 0.6634 0.2476; 0.1711 0.9198 0.2467; 0.9987 0.4937 0.5039; 0.9908 0.6627 0.7493; 0.1627 0.9247 0.7556; 0.3368 0.1652 0.2555; 0.5015 0.4154 0.2525; 0.5002 0.2505 0.4946; 0.3314 0.4972 0.9957; 0.5063 0.7500 0.9906; 0.5010 0.9231 0.2550; 0.5031 0.9189 0.7560; 0.8305 0.2496 0.9913; 0.6627 0.1632 0.2534; 0.6658 0.0003 0.5001; 0.8294 0.2512 0.5013; 0.6690 0.1628 0.7521; 0.8314 0.4155 0.7508; 0.6686 0.5007 0.9950; 0.8266 0.9196 0.2532; 0.6695 0.4939 0.5031; 0.8316 0.7537 0.4995; 0.6704 0.6628 0.7538; 0.8317 0.9169 0.7521", "V": "0.0002 0.1644 0.2453; 0.1650 0.7513 0.4938; 0.3328 0.1676 0.7469; 0.3308 0.6689 0.2462; 0.3337 0.6676 0.7524; 0.6700 0.6659 0.2489", "Zn": "0.1603 0.4177 0.2572; 0.9978 0.4989 0.9998; 0.1585 0.7557 0.9898; 0.3372 0.9961 0.0024; 0.5073 0.2515 0.0024; 0.3407 0.0036 0.5006; 0.5084 0.4162 0.7623; 0.3357 0.4903 0.5027; 0.5041 0.7522 0.5017; 0.6673 0.0004 0.0006; 0.8412 0.4173 0.2551; 0.8372 0.7519 0.9912", "N": "0.9992 0.9998 0.1932; 0.1615 0.2343 0.1848; 0.0003 0.1642 0.4310; 0.1584 0.4123 0.4526; 0.9996 0.0024 0.6853; 0.1653 0.2489 0.6904; 0.9998 0.1692 0.9384; 0.1768 0.4099 0.9383; 0.0011 0.5088 0.1948; 0.1709 0.7497 0.2000; 0.0030 0.6692 0.4444; 0.1527 0.9065 0.4378; 0.9988 0.4988 0.6903; 0.1669 0.7551 0.6785; 0.0024 0.6641 0.9264; 0.1587 0.9265 0.9366; 0.3340 0.0008 0.2043; 0.4994 0.2506 0.2043; 0.3303 0.1770 0.4397; 0.5107 0.4149 0.4380; 0.3327 0.0027 0.7013; 0.4964 0.2395 0.6862; 0.3269 0.1722 0.9186; 0.4993 0.4269 0.9576; 0.3405 0.5139 0.1913; 0.4983 0.7498 0.1908; 0.3214 0.6718 0.4273; 0.5093 0.9178 0.4377; 0.3234 0.5149 0.7022; 0.4959 0.7445 0.6996; 0.3407 0.6627 0.9299; 0.5006 0.9067 0.9358; 0.6658 0.0000 0.2031; 0.8402 0.2347 0.1886; 0.6687 0.1667 0.4425; 0.8339 0.4139 0.4518; 0.6662 0.9977 0.6876; 0.8348 0.2476 0.6877; 0.6738 0.1700 0.9324; 0.8226 0.4107 0.9366; 0.6614 0.5124 0.1916; 0.8299 0.7492 0.2067; 0.6775 0.6584 0.4282; 0.8339 0.9170 0.4409; 0.6751 0.5048 0.6863; 0.8297 0.7510 0.6847; 0.6614 0.6618 0.9381; 0.8425 0.9226 0.9333"}}, "run_times": ["one phase's search with PET-MAD, and its r²SCAN+rVV10 relaxations in our DFT code, 6 runs (96 atoms): 89 to 405 s each on 8 vCPUs (AMD EPYC, Intel Xeon).", "one route's r²SCAN+rVV10 relaxations and elastic bands in our DFT code, with starts and steps from PET-MAD (96 atoms): 630 s on 8 vCPUs (AMD EPYC).", "r²SCAN+rVV10 single points in our DFT code, with a search for lower electronic states and Bader charges (96 atoms): 1,830 s on 8 vCPUs (AMD EPYC 9755).", "the phases, bands and saddle relaxed again in r²SCAN, in our DFT code, with steps from PET-MAD (96 atoms): 1,423 s on 8 vCPUs (Intel Xeon).", "r²SCAN single points in our DFT code, with a search for lower electronic states (96 atoms): 1,615 s on 8 vCPUs (AMD EPYC).", "the phases, bands and saddle relaxed again in PBEsol, in our DFT code, with steps from PET-MAD (96 atoms): 953 s on 8 vCPUs (Intel Xeon).", "PBEsol single points in our DFT code, with a search for lower electronic states (96 atoms): 450 s on 8 vCPUs (AMD EPYC).", "the phases, bands and saddle relaxed again in LDA, in our DFT code, with steps from PET-MAD (96 atoms): 1,100 s on 8 vCPUs (Intel Xeon).", "LDA single points in our DFT code, with a search for lower electronic states (96 atoms): 1,916 s on 8 vCPUs (Intel Xeon).", "HSE06 single points in our DFT code, with a search for lower electronic states (96 atoms): 149 s on one H100."]}